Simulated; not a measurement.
{"formula": "CuScOSe", "space_group": "P4/nmm", "property": "lattice thermal conductivity", "of": {"temperature_K": 300}, "method": {"name": "the phonons' Boltzmann equation with three-phonon, four-phonon and isotope scattering, and wave-like tunnelling between branches, on forces from r²SCAN", "program": "The DFT code, phono3py 4.13 and FourPhonon 1.3, with our own scripts for the force constants", "known_error": "In our tests near 300 K, some in PBEsol, crystals that were too anharmonic for this method or had imaginary modes came out at 0.3 to 4 times the measured value."}, "notes": ["The crystal is taken as perfectly ordered, and any mixing of its elements on one kind of site, as in a solid solution, would usually lower the conductivity, and greatly if their masses differ widely.", "Wavevectors q are in the reciprocal axes of the conventional cell.", "The remaining notes are on the crystal's structure and ground state.", "r²SCAN puts Cu's and Ag's filled d levels too high, so such a compound's gap is typically 0.6 to 1.1 eV too narrow, and can close."], "caution": "Some of these results are doubtful; see the notes after them.", "values": {"conductivity_W_per_m_K": null}, "structure": {"origin_choice": 2, "cell": {"a": 3.68, "c": 8.712}, "sites": [["Cu", "2a", 0.75, 0.25, 0], ["Sc", "2c", 0.25, 0.25, 0.3852], ["O", "2b", 0.75, 0.25, 0.5], ["Se", "2c", 0.25, 0.25, 0.8054]], "relaxed_in": "r²SCAN", "starting_structure": "a calculated one from the Open Quantum Materials Database"}, "ground_state": {"method": "r²SCAN", "program": "dft", "energy_above_hull_meV_per_atom": 61, "magnetic_order": "none"}, "notes_on_the_results": {"notes": ["The conductivity isn't settled, since at 300 K the calculated widths of its phonons are on average 8.5% of their frequencies, and we trust this perturbation theory only up to 8%. The fitted force constants give no imaginary phonon.", "The solution itself came to 2.64 W/(m K), as a mean over directions. That and the figures below may be far off, and count as no values. In our tests, crystals that were too anharmonic mostly came out at 0.4 to 0.9 times their measured conductivities, but CuI at 4 times. The force constants were fitted to the forces in 90 randomly displaced supercells, with Born charges found by perturbation theory with r²SCAN.", "By direction, the solution came to 3.55 W/(m K) in the plane of a and b, and 0.81 along c.", "The heat capacity is 2.46 MJ/(m³ K). In displacements as large as classical thermal motion's, the cubic forces are 18% of the harmonic ones. The strongest bonds set that figure, which says little of a loosely held atom. Over all the modes, most of which carry little heat, the phonons' widths are on average 8.5% of their frequencies. Four-phonon collisions make 11% of the scattering of those that carry the heat.", "Half of the heat is carried by phonons below 306 cm⁻¹, and nine tenths below 485, in a spectrum that reaches 640. Half is carried by free paths of over 3.2 nm, in modes that hold 6.6% of the heat capacity. Half is carried by phonons that are faster than 3.2 km/s, and half by those that live longer than 0.87 ps. These medians follow whichever modes still carry the heat, so more scattering can raise them. Those figures are of the mean over directions. In the worst one, half of the heat is carried by modes that hold 0.11% of the heat capacity, and the carriers' velocities have a median component that way of 2.1 km/s, and their lifetimes a median of 4.0 ps. In the best, those are 5.0%, 2.6 km/s and 0.84 ps.", "By frequency, in steps of 100 cm⁻¹ from zero, the shares of the heat are 27, 12, 11, 18, 25 and 7%, with 1% above 600. By branch, counted from the lowest at each wavevector, the first 6 carry 5, 7, 7, 4, 3 and 1%, and the other 18 together 73%.", "These are the 8 modes with the largest shares of the heat on this mesh of 1,125 wavevectors, each with its number of equivalent wavevectors, its frequency, speed and lifetime, and their joint share: branch 3 at q = (0, 0, 1/5), ×2, 38 cm⁻¹, 4.8 km/s, 20 ps, 2.6%; branch 2 at q = (1/15, 0, 1/5), ×8, 28 cm⁻¹, 2.5 km/s, 8.2 ps, 0.9%; branch 1 at q = (1/15, 0, 0), ×4, 10 cm⁻¹, 1.9 km/s, 27 ps, 0.8%; branch 3 at q = (1/15, 0, 0), ×4, 33 cm⁻¹, 4.3 km/s, 4.8 ps, 0.8%; branch 3 at q = (1/15, 0, 1/5), ×8, 42 cm⁻¹, 3.4 km/s, 3.5 ps, 0.7%; branch 4 at q = (2/15, 1/15, 1/5), ×16, 68 cm⁻¹, 4.1 km/s, 1.7 ps, 0.7%; branch 22 at q = (2/5, 4/15, 2/5), ×16, 414 cm⁻¹, 6.0 km/s, 0.90 ps, 0.5%; branch 2 at q = (2/15, 1/15, 1/5), ×16, 38 cm⁻¹, 2.3 km/s, 4.0 ps, 0.5%. The modes nearest Γ also stand for the longer waves that the mesh misses, so their shares, and those of the lowest frequencies, depend on the mesh.", "It would be 12% higher without four-phonon scattering, the same with one isotope of each element, and 2% lower by relaxation times, which treat every collision as resisting the flow. Tunnelling between modes gives 11% of it, or 0.29 W/(m K), which is left out of the shares of the heat above. Our own correction for the longest sound waves, which phono3py's mesh samples poorly, gives 3% of the conductivity. In grains of 100 nm, whose walls scatter every phonon, it is 2.50 W/(m K), or 95% as much. That includes 0.29 W/(m K) of tunnelling, which was calculated again with the walls' scattering added to the modes' widths. Of the heat in those grains, tunnelling aside, half is carried below 315 cm⁻¹ and nine tenths below 485, and the lowest three branches carry 16%. With tunnelling, the conductivity within such a grain is 3.42 W/(m K) along a, 3.42 along b and 0.66 along c. Tunnelling isn't calculated again for the mean values without four-phonon scattering and with one isotope of each element, but is held at 0.29 W/(m K).", "By the fitted force constants, the lowest optical mode at Γ is 48 cm⁻¹, moving the atoms mostly perpendicular to c, with 51% of its kinetic energy on Sc, 30% on Cu and 14% on O; and the lowest mode of the waves that double the cell, at Z, is 28 cm⁻¹, moving the atoms mostly perpendicular to c, with 59% of its kinetic energy on Cu and 41% on Se. Under 40 cm⁻¹ the fit can be off by tens of cm⁻¹, and can hide a weak instability. A mode can be low because its atoms are heavy, so these shares needn't show which atom is held most loosely.", "At 300 K its phonons are strongly damped. Heat then also shifts their frequencies, which is left out, and can change the value by a third or more.", "A separate calculation of its harmonic spectrum, by frozen waves, found no imaginary mode at its own wavevectors."]}, "run_times": {"this_property": ["Drawing of randomly displaced supercells: 1 s on 4 vCPUs (AMD EPYC).", "r²SCAN single point, 80 runs: from 17 s (24 atoms, 16 k-points) to 33 s (40 atoms, 10 k-points) on 4 vCPUs (AMD EPYC), summing to 35 min.", "r²SCAN single point, 14 runs: from 13 s (40 atoms, 16 k-points) to 33 s (40 atoms, 42 k-points) on 16 vCPUs, summing to 3.9 min.", "r²SCAN DFPT permittivity and Born charges with their ground state (8 atoms, 128 k-points, 432-point k-mesh for the density and further k-points of its own for the field's response): 61 s on 4 vCPUs (AMD EPYC).", "phono3py and FourPhonon, phonon Boltzmann transport with three-phonon scattering and randomly sampled four-phonon processes, after a fit of force constants to given forces (8 atoms, 1,125 three-phonon q-points): 2.3 min on 16 vCPUs (AMD EPYC).", "Together these used 4.0 vCPU-hours."]}}